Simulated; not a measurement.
{"formula": "Sc2NiSn", "space_group": "P2_1/m", "property": "electric field gradients and quadrupole couplings", "method": {"name": "r²SCAN", "program": "our DFT code", "known_error": "In our tests on 74 crystals, 83 quadrupole couplings of various elements lay typically 10% from the measured ones, and within 25% four times in five, though small ones can be far off."}, "notes": ["The gradients are for atoms at rest. Vzz is the tensor's principal value of largest size. A coupling is the size of eQVzz/h, for the isotope's tabulated quadrupole moment Q (Stone, IAEA, INDC(NDS)-0833, 2021). A site's number counts its element's sites in the structure's order.", "Spin–orbit coupling is left out, which can move the gradients at and beside Sn. In our tests it moved some heavy elements' by next to nothing, and Bi's in Bi₂Se₃ by over half.", "The gradient at Ni is less sure than the known error says. In our repeats of gradients over 0.3 × 10²¹ V/m² that passed our other checks, our DFT code's and VASP's sizes differed by over a quarter at 17 of 48 sites of Ni and 12 of 44 of Ir, against 4% of all others."], "caution": "Some of these results are doubtful; see the notes after them.", "values": {"sites": {"Sc1": {"Vzz_1e21_V_per_m2": 1.87, "asymmetry": 0.24, "Vzz_axis": "along c", "isotope": "45Sc", "quadrupole_coupling_size_MHz": 9.94, "highest_NQR_line_MHz": 2.12}, "Sc2": {"Vzz_1e21_V_per_m2": -1.29, "asymmetry": 0.43, "Vzz_axis": "at 32° to its shortest bond (to Ni)", "isotope": "45Sc", "quadrupole_coupling_size_MHz": 6.84, "highest_NQR_line_MHz": 1.44}, "Ni": {"Vzz_1e21_V_per_m2": 1.42, "asymmetry": 0.18, "isotope": "61Ni", "quadrupole_coupling_size_MHz": 5.57, "highest_NQR_line_MHz": 2.8}, "Sn": {"Vzz_1e21_V_per_m2": 10.1, "asymmetry": 0.08}}}, "structure": {"cell": {"a": 5.678, "b": 4.315, "c": 6.958, "beta": 113.27}, "sites": [["Sc", "2e", 0.1554, 0.25, 0.4316], ["Sc", "2e", 0.256, 0.25, 0.9203], ["Ni", "2e", 0.6387, 0.25, 0.3166], ["Sn", "2e", 0.6798, 0.25, 0.7643]], "relaxed_in": "r²SCAN", "starting_structure": "a guess, made by putting other elements into a known structure and scaling its cell"}, "ground_state": {"method": "r²SCAN", "program": "our DFT code", "energy_above_hull_meV_per_atom": 66, "magnetic_order": "none"}, "notes_on_the_results": {"notes": ["At Ni and Sn, a coarser mesh of k-points may change the gradient by up to a quarter, or by 0.04 × 10²¹ V/m² where it is small."]}, "run_times": {"this_property": ["Our DFT code, r²SCAN single point with electric field gradients, 2 runs (8 atoms): 28 s (1,188 k-points) and 41 s (2,592 k-points) on 16 vCPUs (AMD EPYC)."]}}